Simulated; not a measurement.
{"formula": "Sc3PS2", "space_group": "Immm", "property": "optical response and colour of a metal", "method": {"name": "r²SCAN", "program": "dft", "known_error": "In our tests on 21 metals, its reflectance near 633 nm missed the measured one by 4 percentage points in the median, but by 19 to 28 in copper, TiN and AuAl₂, and in an earlier test by 38 in VN."}, "notes": ["The spectrum is that of independent particles, without local fields or spin–orbit coupling. The free electrons' damping isn't calculated, but taken as 0.1 eV. The transitions between bands are smeared by 0.1 eV, and their lifetimes, which would smooth peaks and dips, are left out.", "A reflectance is a flat surface's at normal incidence, and the colour is that of its mirror reflection in daylight. They and ε are means over polarisations. The film is free-standing and has that mean ε, and the sunlight is AM1.5G. The sphere is far smaller than the wavelength, and a value for a range is a mean over photon energy. The dip is the lowest clear local minimum from 390 to 750 nm, and its place is only rough.", "The lowest plasmon is taken as the first energy at which ε₁ rises through zero with an ε₂ under 2, or under 5 if that zero is sharp. The strongest peak of energy loss can lie far higher."], "values": {"unscreened_plasma_energy_of_free_electrons_eV": 5.16, "least_unscreened_plasma_energy_over_polarisations_eV": 4.37, "polarisation_of_plasmon_and_onset": "along b", "lowest_plasmon_eV": 1.96, "interband_onset_eV": null, "width_of_clear_window_above_plasmon_eV": 0.0, "reflectance_percent": {"450 nm": 21, "550 nm": 13, "633 nm": 20, "650 nm": 26}, "permittivity_at_633_nm": {"ε1": 0.1, "ε2": 2.3}, "dip_in_reflectance": {"wavelength_nm": 570, "reflectance_percent": 12}, "interband_ε2": {"0.5 eV": 14, "0.75 eV": 13, "1 eV": 4.0, "1.25 eV": 2.3, "1.5 eV": 1.8, "2 eV": 2.0, "3 eV": 4.4, "5 eV": 6.8}, "colour_CIELAB": {"L*": 46, "a*": 11, "b*": -13, "C*": 17}, "sunlight_absorbed_by_an_opaque_piece_percent": 46, "daylight_through_a_10_nm_film_percent": 76, "width_of_hyperbolic_range_eV": 0.0, "absorption_of_a_small_sphere_in_water_um2_per_um3": {"400 to 700 nm": 18, "700 to 1350 nm": 23}, "mean_interband_ε2_from_800_to_2500_nm": 6.4}, "structure": {"cell": {"a": 3.712, "b": 5.234, "c": 11.173}, "sites": [["Sc", "2a", 0, 0, 0], ["Sc", "4i", 0, 0, 0.3401], ["P", "2d", 0.5, 0, 0.5], ["S", "4j", 0.5, 0, 0.1682]], "relaxed_in": "r²SCAN", "starting_structure": "a calculated one from the Alexandria database"}, "ground_state": {"method": "r²SCAN", "program": "dft", "energy_above_hull_meV_per_atom": 0, "magnetic_order": "none"}, "notes_on_the_results": {"notes": ["The free electrons' plasma energy is 5.16 eV (5.3 along a, 5.8 along b and 4.4 along c). The plasmon is given for light polarised along b, where the crystal conducts best. With the transitions between bands, the lowest plasmon lies at 1.96 eV, where that polarisation's ε₁ rises through zero and ε₂, with the free electrons' part, is 1.9. By axis, the lowest plasmons are: none under 8 eV (a zero at 1.94 eV is too damped) along a, 1.96 eV along b and none under 8 eV (a zero at 1.95 eV is too damped) along c.", "Up to 8 eV, the mean ε₂ of the transitions between bands has a local peak of 8.3 at 5.7 eV. For light polarised along b, the ε₂ of the transitions between bands is already over 1 at 0.3 eV, the lowest energy that is looked at, so no onset is given. But it falls under 1 higher up. Counting only energies below 5 eV, it stays there longest from 0.94 eV, and that stretch ends at 1.67 eV. It is over 1 at the plasmon, so no clear window, in which it would stay under 1, opens there.", "At 633 nm, depending on the polarisation, it reflects 20% along a, 19% along b and 22% along c, a contrast of 3 points.", "Between 0.5 and 5 eV, a small sphere of it in water absorbs with its most prominent peak at 1.69 eV, where its cross-section for each volume is 83 μm² per μm³ and ε is −3.6 + 1.7i for the polarisation that absorbs most. The sphere's plasmon needs ε₁ near −3.5 and a small ε₂.", "From 7.62 eV to 8 eV, the highest that is looked at, ε₁ is negative for one polarisation and positive for another. But to count as hyperbolic it has to be larger in size than ε₂ in both, and no such range is 0.05 eV wide. Within that stretch it comes nearest at 7.91 eV, where ε is 0.49 + 4.8i along a, −0.07 + 5.5i along b and −0.51 + 5.1i along c."]}, "run_times": {"this_property": ["r²SCAN single point with independent-particle optics (6 atoms, 540 k-points, 48 empty bands, k·p interpolation between the k-points): 19 min on 4 vCPUs (AMD EPYC)."]}}